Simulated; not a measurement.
{"formula": "MnAt2O6", "space_group": "P2_1", "property": "band gap", "method": {"name": "HSE06, without phonons or spin–orbit coupling, but for the values that name the coupling", "program": "dft", "known_error": "In our tests on 44 magnetic insulators of 3d metals, HSE06 missed the measured gap, mostly an edge of absorption, by 0.7 eV on average, and was usually too wide."}, "notes": ["HSE06's band edges were sought on its k-mesh, at points where the ground state's bands lie at or near their edges, and where its own levels pointed to a narrower gap. So a place that symmetry doesn't fix is usually taken from those bands, and is only rough.", "Excitations within a partly filled d shell can absorb light far below this gap.", "That is with the moments along c, and is only an estimate, since a magnet's band edges may be other states in the two methods.", "Coordinates of k are in the reciprocal axes of the conventional cell.", "The remaining notes are on the crystal's structure and ground state.", "Nearly all the compounds of At from which the hull is built are copies of like elements' compounds, so a missing competing phase is likelier than usual.", "Spin–orbit coupling, left out unless a result names it, is strong in At. In our r²SCAN tests it raised four astatides' formation energies by 0.2 eV per At atom, lowered KAtF₄'s by as much, and narrowed the astatides' gaps by up to 0.9 eV.", "r²SCAN+U can choose the wrong magnetic order, or give one to a crystal that really has none."], "values": {"band_gap_eV": 2.65, "gap_type": "indirect", "valence_top_at": "zone-boundary point k = (0, 0.5, 0.5)", "conduction_bottom_at": "near k = (0.33, 0, 0)", "least_direct_gap_eV": 2.72, "least_direct_gap_at": "near k = (0.37, 0, 0)", "band_gap_with_spin_orbit_eV": 1.67, "sizes_of_the_largest_moments_within_atomic_spheres_μB": {"Mn": 4.19}}, "structure": {"cell": {"a": 5.628, "b": 4.839, "c": 9.661, "beta": 90.31}, "sites": [["Mn", "2a", 0.2364, 0, 0.2445], ["At", "2a", 0.2602, 0.5258, 0.5674], ["At", "2a", 0.263, 0.0349, 0.9004], ["O", "2a", 0.0298, 0.2397, 0.3916], ["O", "2a", 0.099, 0.2739, 0.7641], ["O", "2a", 0.1266, 0.2138, 0.0637], ["O", "2a", 0.367, 0.7776, 0.4187], ["O", "2a", 0.4454, 0.7593, 0.095], ["O", "2a", 0.4467, 0.7323, 0.707]], "relaxed_in": "r²SCAN+U (U = 1.7 eV on Mn)", "starting_structure": "a guess, made by putting other elements into another crystal's structure, with its cell estimated from like compounds, by learned potentials and a fit to DFT's volumes"}, "ground_state": {"method": "r²SCAN+U", "program": "dft", "energy_above_hull_meV_per_atom": 31, "band_gap_eV": 1.92, "band_gap_with_spin_orbit_eV": 0.94, "magnetic_order": "antiferromagnetic"}, "notes_on_the_results": {"notes": ["The gap with spin–orbit coupling is HSE06's, less the 0.98 eV that the coupling takes from the gap in r²SCAN+U on this structure."]}, "run_times": {"this_property": ["HSE06 single point with band energies (18 atoms, 32 k-points, bands at 10 k-points, spin-polarised): 3.2 min on 16 vCPUs (Intel Xeon)."]}}